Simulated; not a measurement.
{"formula": "BiCrSe2", "space_group": "R-3m", "property": "band gap", "method": {"name": "HSE06, without phonons or spin–orbit coupling", "program": "dft", "known_error": "In our tests HSE06 left no gap in two magnets that are measured to have one of about 1 eV or more."}, "notes": ["The calculation keeps the crystal's symmetry, so it could miss a gap that needs orbitals or charges to order, or atoms to pair.", "The remaining notes are on the crystal's structure and ground state.", "Without a U, r²SCAN+rVV10 can turn an insulating sulfide or selenide with moments into a metal, as r²SCAN did GaV₄S₈ in our tests, though most such metals had no gap in HSE06 either.", "r²SCAN+rVV10 can give a metal moments that are too large, or that the real one lacks, and can choose the wrong order."], "caution": "The crystal's structure or ground state is in some doubt; see the notes after the results.", "structure": {"cell": {"a": 3.628, "c": 25.661}, "sites": [["Bi", "3a", 0, 0, 0], ["Cr", "3b", 0, 0, 0.5], ["Se", "6c", 0, 0, 0.113]], "relaxed_in": "r²SCAN+rVV10", "starting_structure": "a calculated one from the Alexandria database"}, "values": {"band_gap_eV": 0.0}, "ground_state": {"method": "r²SCAN+rVV10", "program": "dft", "energy_above_hull_meV_per_atom": 16, "band_gap_eV": 0.0, "band_gap_with_spin_orbit_eV": 0.0, "magnetic_order": "antiferromagnetic", "kind_of_order_is_decided_in_this_method": false}, "notes_on_the_results": {"notes": ["The remaining notes are on the crystal's structure and ground state.", "The magnetic order is undecided, since the lowest states are too close to rank with confidence.", "Spin–orbit coupling takes the ground state's density of states at the Fermi level from 0.14 to 0.19 per eV per atom."]}, "run_times": {"this_property": ["HSE06 single point with band energies, 2 runs (8 atoms, 100 k-points, bands at 4 k-points, spin-polarised): 3.9 to 4.2 min each on 16 vCPUs (AMD EPYC).", "PBEsol+U single point, 6 runs (8 atoms, 16 k-points, spin-polarised): 6 to 9 s each on 4 vCPUs (AMD EPYC), summing to 46 s.", "PBEsol+U search for the lowest filling of the orbitals (8 atoms, 16 k-points, spin-polarised, light settings): 15 s on 4 vCPUs (AMD EPYC).", "Together these used 2.2 vCPU-hours."]}}